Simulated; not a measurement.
{"formula": "Cr8P5", "space_group": "Amm2", "property": "magnetic ground state among collinear orders", "method": {"name": "r²SCAN", "program": "dft", "known_error": "On metals of V to Ni other than oxides and halides in our tests, it told rightly whether a magnet has a net moment or is an antiferromagnet in 82 of 96, made strong magnets' net moments 14% too large on average, and gave moments to 13 of 22 that have no magnetic order. Its competing phases and elements may have used any of our builds. Put on one zero, their energies agreed within 0.13 meV per atom in nine of ten, but about one magnetic run in fifty ended in another state."}, "notes": ["The moments are spins alone, and a site's is that within a sphere whose radius is about 0.4 of its atom's shortest bond.", "A label such as Cr1 counts that element's sites, in the structure's order.", "r²SCAN puts the magnetic metals Cr, Fe and Co too low in energy beside many of their compounds, so one that has been made can seem unstable, most of all where that element is among its competing phases.", "Plain r²SCAN's moments in the antiferromagnetic metals that we tested were about right where the measured ones are large, but 1 to 2 μB too high where those are about 2 μB or less. Plain r²SCAN also gives moments, small or large, to many metals that have no magnetic order.", "r²SCAN's large moments on Cr made several metals' volumes over 5% too large in our tests."], "caution": "Some of these results are doubtful; see the notes after them.", "values": {"magnetic_order": "antiferromagnetic", "kind_of_order_is_decided_in_this_method": true, "net_moment_μB_per_formula_unit": 0.0, "site_moments_μB": {"Cr1": [2.06, -2.06], "Cr2": [2.44, -2.44], "Cr3": [2.63, -2.63], "Cr4": [2.51, -2.51], "Cr5": [3.11, -3.11], "P1": [0.04, -0.04], "P2": [0.08, -0.08], "P3": [0.05, -0.05]}, "list_of_orders": [{"order": "the ground state's order (spins opposed in all of the Cr3–Cr4 pairs at 2.79 Å, none of the Cr1–Cr3 pairs at 2.81 Å, all of the Cr3–Cr5 pairs at 2.83 Å and all of the Cr4–Cr5 pairs at 2.89 Å)", "energy_meV_per_magnetic_atom": -169}, {"order": "spins opposed in half of the Cr3–Cr4 pairs at 2.79 Å, none of the Cr1–Cr3 pairs at 2.81 Å, all of the Cr3–Cr5 pairs at 2.83 Å and all of the Cr4–Cr5 pairs at 2.89 Å", "energy_meV_per_magnetic_atom": -144}, {"order": "spins opposed in all of the Cr3–Cr4 pairs at 2.79 Å, all of the Cr1–Cr3 pairs at 2.81 Å, none of the Cr3–Cr5 pairs at 2.83 Å and all of the Cr4–Cr5 pairs at 2.89 Å", "energy_meV_per_magnetic_atom": -132}, {"order": "spins opposed in none of the Cr3–Cr4 pairs at 2.79 Å, all of the Cr1–Cr3 pairs at 2.81 Å, none of the Cr3–Cr5 pairs at 2.83 Å and none of the Cr4–Cr5 pairs at 2.89 Å", "energy_meV_per_magnetic_atom": 0}]}, "structure": {"cell": {"a": 3.422, "b": 16.615, "c": 6.235}, "sites": [["Cr", "2a", 0, 0, 0], ["Cr", "2b", 0.5, 0, 0.3718], ["Cr", "4d", 0, 0.1071, 0.6518], ["Cr", "4d", 0, 0.2343, 0.3594], ["Cr", "4e", 0.5, 0.1365, 1.0043], ["P", "2b", 0.5, 0, 0.7487], ["P", "4d", 0, 0.0963, 0.2712], ["P", "4e", 0.5, 0.2109, 0.6351]], "relaxed_in": "r²SCAN", "starting_structure": "a guess, made by putting other elements into another crystal's structure, and relaxing or resizing it with learned potentials"}, "ground_state": {"method": "r²SCAN", "program": "dft", "energy_above_hull_meV_per_atom": 20}, "notes_on_the_results": {"notes": ["By their coarse meshes of k-points, the list's energies can be several meV off.", "Spins are opposed in all of the Cr3–Cr4 pairs at 2.79 Å and in none of the Cr1–Cr3 pairs at 2.81 Å.", "This is the lowest state found from 88 collinear starts. The list's distances and energies, per Cr, are from rougher runs with fewer k-points, on one structure close to the final one. With the two compared states relaxed and with the full k-points, this state lies 66 meV per Cr below the state that parallel spins led to. Some spins of a parallel start turned over by themselves, so there is no relaxed parallel state to compare with. The list leaves out further states, from −122 up."]}}